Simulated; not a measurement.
{"formula": "LaFeGa3", "space_group": "Pm-3m", "property": "Bader charges", "method": {"name": "r²SCAN, with Bader's analysis of the density", "program": "our DFT code", "known_error": "In our tests on over 100 crystals, our DFT code's and VASP's mean charges of an element differed by 0.01 e in the median, and by about 0.3 e at most, in perchlorates, where our DFT code's match a calculation with all the electrons."}, "notes": ["A Bader charge is not an oxidation state: in a salt it's usually smaller, and in an alloy it also counts how the atoms share the space.", "Our own script averages the atoms' charges, and gives any maximum of the density on a bond between two like atoms of a non-metal or metalloid to those atoms.", "Electrons between the atoms, as in an electride, count as an atom's unless the density has a maximum there.", "The remaining notes are on the crystal's structure and ground state.", "r²SCAN puts the magnetic metals Cr, Fe and Co too low in energy beside many of their compounds, so one that has been made can seem unstable, most of all where that element is among its competing phases.", "r²SCAN can give a metal moments that are too large, or that the real one lacks, and can choose the wrong order."], "caution": "The crystal's structure or ground state is in some doubt; see the notes after the results.", "structure": {"cell": {"a": 4.617}, "sites": [["La", "1a", 0, 0, 0], ["Fe", "1b", 0.5, 0.5, 0.5], ["Ga", "3c", 0, 0.5, 0.5]], "relaxed_in": "r²SCAN", "starting_structure": "a calculated one from the Alexandria database"}, "values": {"mean_charges_e": {"La": 1.36, "Fe": -0.38, "Ga": -0.32}, "mean_basin_volumes_Å3": {"La": 23.6, "Fe": 14.0, "Ga": 20.3}}, "ground_state": {"method": "r²SCAN", "program": "our DFT code", "energy_above_hull_meV_per_atom": 152, "magnetic_order": "antiferromagnetic"}, "notes_on_the_results": {"notes": ["The remaining notes are on the crystal's structure and ground state.", "In its magnetic order, a distortion strains the crystal by up to 0.3%, which is averaged out in the structure that is given."]}, "run_times": {"this_property": ["Our DFT code, r²SCAN single point with Bader charges (10 atoms, 486 k-points, spin-polarised): 21 s on 16 vCPUs (AMD EPYC)."]}}